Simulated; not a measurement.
{"formula": "SrSn2Se3", "space_group": "P-3m1", "property": "relaxed structure and formation energy", "method": {"name": "r²SCAN+rVV10", "program": "dft"}, "notes": ["A learned potential took the relaxation's first steps, and DFT finished it. No distortion of lower symmetry was looked for, except any that an order of spins or orbitals brings, so the crystal may be unstable against one.", "The values with spin–orbit coupling rest on a further run, with no atom moved. All the others leave it out.", "The hull is built from a list of measured and predicted phases of these elements, in the same method. Most of those were relaxed by a learned potential and then loosely by DFT, which in a few left the potential's cell as it was.", "A label such as Se1 counts that element's sites, in the structure's order.", "The formation energy is relative to fcc Sr (ferromagnetic in r²SCAN+rVV10, unlike the real metal; the moments lower that metal by about 8 meV per Sr atom), grey Sn and trigonal Se."], "caution": "Some of these results are doubtful; see the notes after them.", "values": {"formation_energy_eV_per_atom": -1.043, "energy_above_hull_meV_per_atom": 71, "cohesive_energy_eV_per_atom": 3.87, "band_gap_eV": 0.57, "gap_is_direct": true, "least_direct_gap_eV": 0.57, "density_g_per_cm3": 5.48, "volume_Å3_per_atom": 28.39, "magnetic_order": "none", "formation_energy_with_spin_orbit_eV_per_atom": -1.034, "band_gap_with_spin_orbit_eV": 0.52, "least_direct_gap_with_spin_orbit_eV": 0.52, "dimensions_of_bonding": 3, "is_polar": false, "nearest_neighbours_Å": {"Sn–Se": 3.02, "Sr–Se": 3.09}, "neighbours": {"Sr": "6 Se at 3.09 Å [SrSe₆ octahedron]", "Sn": "6 Se (3 at 3.02 and 3 at 3.04 Å) [SnSe₆ octahedron]", "Se1": "6 Sn at 3.02 Å", "Se2": "3 Sn at 3.04 Å and 3 Sr at 3.09 Å"}, "lowest_mixture_of_other_formulas": [{"formula": "SnSe", "space_group": "Pnma", "share_of_atoms": 0.667, "formation_energy_eV_per_atom": -0.478, "structure_is_from": "the Materials Project"}, {"formula": "SrSe", "space_group": "Fm-3m", "share_of_atoms": 0.333, "formation_energy_eV_per_atom": -2.388, "structure_is_from": "the Materials Project"}], "energy_above_that_mixture_meV_per_atom": 71}, "structure": {"cell": {"a": 4.311, "c": 10.581}, "sites": [["Sr", "1a", 0, 0, 0], ["Sn", "2d", "1/3", "2/3", 0.3386], ["Se", "1b", 0, 0, 0.5], ["Se", "2d", "1/3", "2/3", 0.8269]], "relaxed_in": "r²SCAN+rVV10", "before_relaxation": {"source": "a calculated one from the Open Quantum Materials Database", "space_group": "P-3m1", "cell": {"a": 4.338, "c": 10.702}, "sites": [["Sr", "1a", 0, 0, 0], ["Sn", "2d", "1/3", "2/3", 0.3379], ["Se", "1b", 0, 0, 0.5], ["Se", "2d", "1/3", "2/3", 0.8279]]}}, "notes_on_the_results": {"notes": ["With a gap as narrow as this crystal's, r²SCAN+rVV10 can put the wrong valley lowest, as it does in Ge.", "Through its 6 Se, Sr shares edges with 6 Sr and 6 Sn, and corners with 6 Sn. Through its 6 Se, Sn shares edges with 3 Sr and 9 Sn, and corners with 3 Sr and 3 Sn (Sn–Se–Sn 180°).", "Another structure of this formula, one from Alexandria in space group Immm, lies 15 meV per atom below the crystal. That structure has a formation energy of −1.059 eV per atom and 28.3 Å³ per atom, and is listed with 6 atoms in its primitive cell. On its own mesh of k-points, that structure's gap is 0.9 eV in r²SCAN+rVV10 (a full calculation, which looks between those k-points, may find it up to 1 eV narrower, or closed).", "No moments survive from a start with parallel spins.", "The band gap is direct, at Γ.", "At its size, the gap in r²SCAN+rVV10 is typically 20 to 40% too narrow, by our tests, and can be under half the real one."], "on_the_method": {"known_error": "On compounds with a large volume per atom in our tests, it missed measured formation enthalpies by 0.06 eV per atom and volumes by 1.7% on average. Its competing phases and elements may have used any of our builds. Put on one zero, their energies agreed within 0.13 meV per atom in nine of ten, but about one magnetic run in fifty ended in another state."}}, "run_times": {"relaxation_and_ground_state": ["The learned potential PET-MAD, first guess at the structure, which DFT may not use (6 atoms): 15 s on 4 vCPUs (AMD EPYC).", "r²SCAN+rVV10 single point, 2 runs (6 atoms): 8 s (72 k-points) and 13 s (81 k-points, spin-polarised) on 4 vCPUs (Intel Xeon).", "r²SCAN+rVV10 relaxation (6 atoms, 144 k-points, 5 steps): 22 s on 4 vCPUs (Intel Xeon).", "r²SCAN+rVV10 relaxation (6 atoms, 243 k-points, 4 steps): 6 s on 16 vCPUs (Intel Xeon).", "r²SCAN+rVV10 single point with band energies, 2 runs (6 atoms, 144 k-points): 9 s (bands at 3 k-points) and 20 s (bands at 102 k-points) on 4 vCPUs (Intel Xeon).", "r²SCAN+rVV10+SOC single point with band energies (6 atoms, 72 k-points, bands at 9 k-points): 20 s on 4 vCPUs (Intel Xeon).", "Together these used 8.7 vCPU-minutes."]}}